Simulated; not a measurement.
{"material": "amorphous As₁₅Te₃₃S₂₆Se₂₆", "family": "infrared chalcogenide glasses", "design": {"base": "Te", "second": "Se", "second_percent": 26, "third": "As", "third_percent": 15, "fourth": "S", "fourth_percent": 26}, "nominal_atomic_percent": {"As": 15.0, "S": 26.0, "Se": 26.0, "Te": 33.0}, "method": "One cell of this glass, which learned potentials quenched from the melt and DFT then relaxed. One cell's values scatter about the glass's. The melts were cooled under a load, which was chosen to bring six trial glasses near their measured densities. So fast a quench leaves more disorder than a real glass has, and the composition may really crystallise or unmix. VASP then calculated the cells in r²SCAN+rVV10 at one k-point, without spin. A cell counts as relaxed if no force is over 0.15 eV/Å. A learned potential proposes how the ions follow a strain or a field, and directions in which it slides are pinned. That can leave one cell's modulus a fifth too high. The moduli are Voigt's averages, an upper bound. Neighbours are counted within 0.4 Å of the sum of their covalent radii but not across four-membered rings, and their means are over the atoms. The mean bond length averages each kind of bond's median. The formation energy is from the elements' crystals and molecules, whose runs had their own cutoff and k-meshes, with no correction. The electrons' responses are plain r²SCAN's. The spectrum is of independent electrons on a finer mesh, with the empty bands raised by HSE06's shift. Tauc's line is fitted where α is 100,000 to 400,000 per cm. The index is at 1550 nm, from that spectrum alone. The index leaves out the defects' absorption, below the Tauc gap or under 0.25 eV in r²SCAN. A nearly gapless cell's index can be a fifth from the others'.", "check_against_measurements": {"summary": "Against measurements on chalcogenide films and glasses, this method's mean error, and its root-mean-square error in a change, were: density 3% low and 4% (32 cases, and 1 with no value); Young's modulus 14% low and 20% (32 cases); index 7% high and 11% (18 cases); dielectric constant κ 4% high and 24% (8 cases, and 2 with no value); Tauc gap 22% low and 29% (27 cases). Over amorphous materials of all sorts, they were 1% high and 2% for 50 bond lengths, and 1% high and 13% for 53 coordination numbers. Between like materials the Tauc gap did no better than predicting no change. There were too few cases to judge dielectric constant κ. No formation energy or thermal conductivity was compared.", "properties": {"density": {"bar": "met", "least_change_taken_as_resolved": "10%"}, "Young's modulus": {"bar": "missed, with an error in a change of 20%, against a bar of 13% and 44% for predicting no change", "least_change_taken_as_resolved": "22%"}, "refractive index": {"bar": "missed, with an error in a change of 11%, against a bar of 3.5% and 22% for predicting no change", "least_change_taken_as_resolved": "13%"}, "mean bond length": {"bar": "missed, with an error in a change of 2.7% among films, against a bar of 2% and 22% for predicting no change", "least_change_taken_as_resolved": "4%"}, "mean coordination number": {"bar": "missed, with an error in a change of 13% (15% among films), against a bar of 10% and 69% for predicting no change", "least_change_taken_as_resolved": "17%"}}, "failed": {"Tauc gap, between like materials": "an error in a change of 29%, against a bar of 9% and 24% for predicting no change"}}, "atoms_in_the_cell": {"As": 14, "S": 26, "Se": 26, "Te": 33}, "density_g_per_cm3": 4.473, "youngs_modulus_gpa": 16.059, "mean_coordination": 2.162, "mean_bond_length_angstrom": 2.457, "formation_energy_ev_per_atom": 0.068, "bulk_modulus_gpa": 12.968, "shear_modulus_gpa": 6.207, "failures": [], "structure_from_the_learned_potential": {"cubic_cell_side_angstrom": 14.461, "positions_angstrom": {"As": [[13.397, 3.804, 7.983], [2.081, 9.54, 10.822], [7.486, 10.575, 6.016], [12.309, 6.752, 13.29], [2.91, 1.109, 11.244], [10.06, 4.97, 3.744], [13.62, 11.997, 1.613], [7.057, 3.341, 8.385], [9.026, 13.078, 10.126], [8.958, 6.495, 13.431], [12.431, 5.038, 1.147], [6.824, 4.89, 2.455], [6.588, 10.343, 10.42], [10.562, 2.183, 8.409]], "S": [[9.786, 10.558, 5.868], [5.052, 10.753, 1.885], [13.45, 3.455, 0.027], [10.399, 12.137, 6.993], [1.782, 8.611, 14.017], [11.585, 3.336, 6.657], [14.18, 6.404, 1.64], [2.951, 6.5, 1.925], [7.148, 12.007, 7.737], [1.487, 2.173, 9.838], [12.29, 10.344, 0.79], [2.924, 2.652, 12.97], [7.08, 4.337, 6.327], [8.114, 11.59, 11.534], [12.603, 5.833, 8.616], [10.678, 5.646, 12.176], [12.37, 11.958, 3.489], [5.732, 3.965, 0.664], [12.423, 2.532, 9.653], [3.121, 11.315, 9.859], [10.146, 8.002, 0.041], [10.328, 13.623, 11.963], [6.512, 8.843, 12.154], [9.116, 2.126, 4.512], [8.983, 4.457, 1.809], [2.538, 10.179, 12.975]], "Se": [[4.834, 11.86, 11.125], [5.892, 5.301, 9.196], [0.441, 9.88, 5.369], [12.101, 3.802, 3.237], [8.206, 7.631, 11.34], [9.201, 3.986, 9.301], [3.793, 7.877, 10.334], [13.761, 11.284, 9.834], [3.204, 4.569, 5.36], [0.98, 1.546, 6.025], [3.046, 3.514, 9.057], [1.469, 5.082, 1.121], [7.336, 0.389, 10.09], [7.047, 2.553, 4.986], [5.511, 1.863, 1.384], [5.356, 12.166, 3.556], [5.766, 4.828, 11.499], [13.277, 8.743, 12.108], [3.662, 1.739, 2.819], [13.904, 12.991, 4.697], [7.149, 8.494, 7.297], [3.744, 7.656, 0.231], [5.932, 11.644, 0.083], [12.199, 10.612, 13.073], [6.731, 7.196, 1.713], [3.688, 14.248, 8.085]], "Te": [[2.627, 7.684, 8.037], [8.637, 13.843, 1.197], [1.808, 10.308, 3.249], [2.318, 13.519, 0.239], [8.912, 11.403, 2.513], [12.879, 0.863, 5.319], [1.401, 1.276, 1.601], [10.822, 0.756, 2.066], [4.134, 9.659, 6.706], [1.516, 13.32, 7.254], [13.815, 13.714, 9.058], [12.82, 14.291, 0.426], [9.399, 7.315, 7.728], [14.1, 4.921, 12.257], [0.063, 6.541, 9.9], [10.618, 8.953, 9.54], [6.494, 0.568, 12.439], [4.505, 8.37, 4.341], [12.152, 7.184, 5.712], [8.124, 10.141, 0.177], [10.524, 1.526, 12.037], [3.201, 4.803, 11.949], [6.981, 14.121, 6.544], [3.694, 2.259, 6.737], [1.075, 13.945, 12.246], [0.491, 7.258, 5.277], [12.871, 9.717, 7.983], [2.835, 12.806, 3.83], [7.32, 7.785, 4.174], [9.795, 14.188, 5.723], [0.813, 3.985, 4.753], [10.936, 7.522, 3.216], [8.328, 2.362, 13.51]]}}, "structure_relaxed_by_dft": {"cubic_cell_side_angstrom": 14.461, "positions_angstrom": {"As": [[13.25, 4.02, 8.027], [2.136, 9.695, 10.881], [7.45, 10.467, 6.192], [12.155, 6.71, 13.302], [2.782, 1.107, 11.038], [10.028, 4.954, 3.796], [13.252, 12.004, 1.503], [6.96, 3.273, 8.342], [9.243, 13.104, 10.253], [8.912, 6.38, 13.175], [12.456, 5.024, 1.178], [6.865, 4.9, 2.464], [6.679, 10.445, 10.533], [10.482, 2.27, 8.58]], "S": [[9.77, 10.374, 5.843], [4.957, 10.292, 2.063], [13.621, 3.477, 0.193], [10.505, 11.997, 6.792], [1.826, 8.894, 14.132], [11.437, 3.45, 6.77], [14.148, 6.531, 1.588], [2.98, 6.671, 1.884], [7.399, 12.013, 7.864], [1.372, 2.227, 9.661], [11.513, 10.774, 0.621], [2.856, 2.563, 12.827], [7.032, 4.242, 6.27], [8.255, 11.619, 11.649], [12.555, 6.079, 8.711], [10.692, 5.509, 12.029], [12.297, 12.114, 3.573], [5.752, 4.04, 0.662], [12.355, 2.758, 9.736], [3.262, 11.429, 9.906], [10.171, 7.86, 14.22], [10.442, 13.68, 12.164], [6.625, 8.881, 12.249], [9.184, 2.083, 4.61], [9.006, 4.39, 1.84], [2.524, 10.43, 13.038]], "Se": [[4.938, 11.978, 11.23], [5.785, 5.234, 9.118], [0.867, 9.689, 5.712], [12.104, 3.845, 3.326], [8.124, 7.635, 11.161], [9.032, 4.067, 9.311], [3.81, 7.933, 10.513], [13.769, 11.371, 10.035], [3.336, 4.472, 5.031], [0.674, 1.936, 6.061], [2.988, 3.487, 8.859], [1.444, 5.178, 1.217], [7.484, 0.332, 10.047], [7.075, 2.462, 4.933], [5.85, 1.89, 1.231], [5.231, 11.827, 3.617], [5.774, 4.778, 11.433], [13.317, 8.757, 12.433], [4.087, 1.397, 2.741], [13.926, 13.268, 4.547], [7.172, 8.435, 7.552], [3.706, 7.665, 0.09], [5.705, 11.169, 0.185], [12.044, 10.672, 12.954], [6.869, 7.246, 1.809], [3.625, 14.21, 7.831]], "Te": [[2.749, 7.756, 8.214], [8.542, 13.807, 1.276], [1.488, 10.325, 3.283], [2.172, 13.484, 0.051], [8.724, 11.443, 2.703], [12.715, 0.94, 5.591], [1.781, 1.356, 1.641], [10.683, 0.909, 1.973], [4.293, 9.639, 6.786], [1.46, 13.092, 7.004], [13.716, 13.535, 8.621], [12.833, 14.43, 0.538], [9.542, 7.416, 7.817], [14.156, 4.946, 12.225], [0.129, 6.508, 9.951], [10.612, 9.115, 9.695], [6.578, 0.626, 12.366], [4.531, 7.913, 4.673], [12.165, 7.264, 5.664], [8.114, 10.211, 0.302], [10.666, 1.584, 12.018], [3.232, 4.74, 11.942], [7.124, 14.006, 6.534], [3.773, 2.144, 6.71], [0.887, 14.1, 12.167], [0.488, 7.207, 5.233], [13.027, 9.628, 8.319], [2.775, 12.694, 3.557], [7.375, 7.719, 4.278], [9.773, 13.944, 5.364], [1.156, 3.659, 4.153], [10.789, 7.524, 3.268], [8.389, 2.518, 13.303]]}}, "run_times": ["melt and quench on a learned NEP in LAMMPS, and an anneal on PET-MAD-S 1.6, 6 runs (96 to 101 atoms): 973 to 1,135 s each on 4 vCPUs (AMD EPYC).", "r²SCAN+rVV10 relaxation in VASP, 6 runs (96 to 101 atoms): 1,118 to 2,358 s each on 16 vCPUs (AMD EPYC, Intel Xeon).", "r²SCAN response to a field in VASP, 2 runs (96 to 101 atoms): 1,787 to 3,925 s each on 16 vCPUs (AMD EPYC, Intel Xeon).", "r²SCAN+rVV10 force constants in VASP (96 atoms): 519 s on 16 vCPUs (AMD EPYC).", "r²SCAN+rVV10 elastic constants in VASP, 5 runs (96 to 101 atoms): 976 to 1,805 s each on 16 vCPUs (AMD EPYC, Intel Xeon).", "HSE06 levels in VASP, 4 runs (96 to 101 atoms): 139 to 213 s each on 16 vCPUs (AMD EPYC, Intel Xeon).", "r²SCAN optical spectrum in VASP, 4 runs (96 to 101 atoms): 527 to 909 s each on 16 vCPUs (AMD EPYC).", "r²SCAN response to a field in VASP, with no result, 2 runs: 97 to 98 s each on 16 vCPUs (AMD EPYC).", "r²SCAN+rVV10 force constants in VASP, with no result: 412 s on 16 vCPUs (AMD EPYC).", "r²SCAN+rVV10 elastic constants in VASP, with no result: 247 s on 16 vCPUs (Intel Xeon)."]}